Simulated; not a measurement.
{"formula": "MgNi2O3(O2)", "space_group": "Cmcm", "property": "magnetic ground state among collinear orders", "method": {"name": "r²SCAN+U (U = 2.4 eV on Ni)", "program": "dft", "known_error": "On oxides and halides with a U in our tests, it told rightly whether a magnet has a net moment or is an antiferromagnet in 158 of 184, missed measured ordered moments by 0.3 μB on average, and gave an order to 10 of 11 that really have none."}, "notes": ["The moments are spins alone, and a site's is that within a sphere whose radius is about 0.4 of its atom's shortest bond.", "A label such as O1 counts that element's sites, in the structure's order.", "The crystal's O₂ or O₃ groups have unpaired electrons, which r²SCAN+U spreads into a band. The superoxides of K, Rb and Cs are really insulators (Kováčik et al., 2012, arXiv:1206.1423), and this crystal may well be one too."], "caution": "Some of these results are doubtful; see the notes after them.", "structure": {"cell": {"a": 3.842, "b": 10.577, "c": 10.377}, "sites": [["Mg", "4c", 0, 0.1022, 0.25], ["Ni", "8f", 0, 0.2603, 0.597], ["O", "4c", 0, 0.6402, 0.25], ["O", "8f", 0, 0.0913, 0.6857], ["O", "8f", 0, 0.208, 0.0804]], "relaxed_in": "r²SCAN+U (U = 2.4 eV on Ni)", "starting_structure": "a calculated one from the Alexandria database"}, "values": {"magnetic_order": "antiferromagnetic", "kind_of_order_is_decided_in_this_method": false, "net_moment_μB_per_formula_unit": 0.0, "site_moments_μB": {"Ni": [1.4, -1.4], "O1": [0.06, -0.06], "O2": [0.37, -0.37], "O3": [0.04, -0.04]}, "list_of_orders": [{"order": "the ground state's order (spins opposed in none of the Ni–Ni pairs at 2.79 Å, none at 3.84 Å and all at 5.45 Å)", "energy_meV_per_magnetic_atom": -1.9}, {"order": "parallel spins", "energy_meV_per_magnetic_atom": 0}, {"order": "spins opposed in all of the Ni–Ni pairs at 2.79 Å, none at 3.84 Å and none at 5.45 Å", "energy_meV_per_magnetic_atom": 3.3}, {"order": "spins opposed in all of the Ni–Ni pairs at 2.79 Å, none at 3.84 Å and all at 5.45 Å", "energy_meV_per_magnetic_atom": 5.3}, {"order": "spins opposed in half of the Ni–Ni pairs at 2.79 Å, all at 3.84 Å and none at 5.45 Å", "energy_meV_per_magnetic_atom": 120}]}, "ground_state": {"method": "r²SCAN+U", "program": "dft", "energy_above_hull_meV_per_atom": 179}, "notes_on_the_results": {"notes": ["By their coarse meshes of k-points, the list's energies can be several meV off.", "Another structure of this formula, one from the Materials Project in space group P2_1/m, lies 9 meV per atom below the crystal.", "The magnetic order is undecided, since the lowest states are too close to rank with confidence. One of them has a net moment of 4.0 μB per formula unit, and the values are for another. Spins are parallel out to 4.98 Å, and opposed in all of the Ni–Ni pairs at 5.45 Å and in none at 5.54 Å. The spins form alternating (010) layers, 5.3 Å apart. The pairs that O bridges at over 140° are Ni–O–Ni at 3.84 Å (158°), all parallel.", "This is the lowest state found from 14 collinear starts. The list's distances and energies, per Ni, are from rougher runs with fewer k-points, on the structure relaxed from parallel spins. With the full k-points, and relaxed only where that promised a gain, this state lies 1.9 meV per Ni below parallel spins. The list leaves out further states, from +96 up.", "The electrons with a U may settle in several states, and this is the lowest that a search found in this cell."]}}